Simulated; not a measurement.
{"formula": "AgCuCdSnSe4", "space_group": "I-4", "property": "surface energy and work function", "of": {"face": "(0 0 1)", "terminations": ["half a plane of Se, with AgCd at 1.63 Å beneath it as cut", "half a plane of Se, with CuSn at 1.41 Å beneath it as cut"]}, "method": {"name": "r²SCAN+rVV10 on a slab", "program": "dft", "known_error": "In our r²SCAN tests, work functions were 0.2 eV too low on average and up to 0.7 (37 faces of 16 crystals), and five elements' mean surface energies within 21% of measurement; compounds' are untested."}, "notes": ["The surface stress is rough: in our test on one face of a metal, it went from 0.8 to 1.9 N/m with the mesh and the thickness.", "The cut leaves half of one plane on each side, and a face that ends in a whole plane can have very different values.", "The cut breaks 2.9 Ag–Se (2.62 Å), 2.9 Cd–Se (2.64 Å), 2.9 Cu–Se (2.42 Å) and 2.9 Sn–Se (2.58 Å) bonds per nm², for the two new faces together.", "The slab's two sides differ, so its energy and stress are their means, and any pair of numbers is in the order of the terminations.", "The slab is bare and stoichiometric. A learned potential (PET-OMat) chose its cut and starting positions, from which r²SCAN+rVV10 relaxed it, with its middle held. A reconstruction may have been missed, and no other thickness was tried.", "The values leave out spin–orbit coupling.", "The remaining notes are on the crystal's structure and ground state.", "r²SCAN+rVV10 puts Cu's and Ag's filled d levels too high, so such a compound's gap is typically 0.6 to 1.1 eV too narrow, and can close."], "caution": "Some of these results are doubtful; see the notes after them.", "values": {"mean_surface_energy_J_per_m2": 0.8, "work_function_eV": [4.09, 5.53], "mean_tensile_surface_stress_averaged_over_directions_N_per_m": 0.1, "outer_atoms_move_out_from_slab_middle_A": [{"Se": 0.34}, {"Se": 0.04}]}, "structure": {"cell": {"a": 5.824, "c": 12.162}, "sites": [["Ag", "2a", 0, 0, 0], ["Cu", "2c", 0, 0.5, 0.25], ["Cd", "2b", 0, 0, 0.5], ["Sn", "2d", 0, 0.5, 0.75], ["Se", "8g", 0.2362, 0.2599, 0.1341]], "relaxed_in": "r²SCAN+rVV10", "starting_structure": "a calculated one from the Open Quantum Materials Database", "slab": {"atoms": 48, "thickness_A": 18.2, "surface_cell": {"a": 5.82, "b": 11.65, "gamma": 90.0}}}, "ground_state": {"method": "r²SCAN+rVV10", "program": "dft", "energy_above_hull_meV_per_atom": 24, "magnetic_order": "none"}, "notes_on_the_results": {"notes": ["Relaxing forms new Se–Se bonds of 2.40 Å.", "It moves Sn atoms by up to 1.4 Å, so the values are of a face that has rearranged, and may no longer end as it was cut.", "Another cut of this face gives 0.76 J/m², as the mean of its two sides."]}, "run_times": {"this_property": ["The learned potential PET-OMat, first guess at the structure, which DFT may not use (8 atoms): 9 s on 4 vCPUs (AMD EPYC).", "The learned potential PET-OMat, screening and relaxations of candidate slabs, 3 runs (at most 112 atoms): from 82 s (1 face) to 6.7 min (14 faces) on 16 vCPUs, summing to 9.8 min.", "r²SCAN+rVV10 relaxation in a fixed cell, 5 runs (cell with vacuum): from 2.3 min (24 atoms, 35 k-points, 7 steps) to 10 min (48 atoms, 28 k-points, 12 steps) on 16 vCPUs (AMD EPYC), summing to 25 min.", "r²SCAN+rVV10 single point, 10 runs: from 33 s (8 atoms, 1,024 k-points) to 4.5 min (48 atoms, 50 k-points, cell with vacuum) on 16 vCPUs (AMD EPYC), summing to 22 min.", "r²SCAN+rVV10 single point with band energies, 2 runs (cell with vacuum): 3.2 min (24 atoms, 80 k-points, bands at 29 k-points) and 4.5 min (48 atoms, 40 k-points, bands at 17 k-points) on 16 vCPUs (AMD EPYC).", "Together these used 17 vCPU-hours.", "These runs were for 5 cuts of its faces together."]}}